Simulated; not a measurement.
{"formula": "La2NiPdGe4", "space_group": "Amm2", "property": "relaxed structure and formation energy", "method": {"name": "r²SCAN", "program": "dft", "known_error": "On alloys and other crystals with few anions or none in our tests, it missed measured formation enthalpies by 0.05 eV per atom and volumes by 1.5% on average."}, "notes": ["A learned potential took the relaxation's first steps, and DFT finished it. No distortion of lower symmetry was looked for, except any that an order of spins or orbitals brings, so the crystal may be unstable against one.", "The hull is built from a list of measured and predicted phases of these elements, in the same method. Most of those were relaxed by a learned potential and then loosely by DFT, which in a few left the potential's cell as it was.", "In our tests the cohesive energies of 22 transition metals missed by 0.4 eV per atom on average, and a compound carries its elements' errors in proportion.", "The states at the Fermi level are averaged over about 0.1 eV.", "A label such as La1 counts that element's sites, in the structure's order.", "Our list of phases has no other structure of this formula, so none was compared."], "values": {"formation_energy_eV_per_atom": -0.845, "energy_above_hull_meV_per_atom": 2, "cohesive_energy_eV_per_atom": 4.86, "band_gap_eV": 0.0, "states_at_fermi_level_per_eV_per_atom": 0.42, "unenhanced_sommerfeld_coefficient_mJ_per_K2_per_mol_of_atoms": 1.0, "density_g_per_cm3": 7.52, "volume_Å3_per_atom": 20.24, "magnetic_order": "none", "dimensions_of_bonding": 3, "is_polar": true, "nearest_neighbours_Å": {"Ni–Ge": 2.36, "Pd–Ge": 2.47, "La–Ge": 3.19}, "neighbours": {"La1": "10 Ge at 3.31 to 3.41 Å and 4 Pd at 3.31 Å", "La2": "10 Ge at 3.19 to 3.30 Å and 4 Ni at 3.32 Å", "Ni": "5 Ge (1 at 2.36, 2 at 2.41 and 2 at 2.44 Å) and 4 La at 3.32 Å", "Pd": "5 Ge (1 at 2.47, 2 at 2.51 and 2 at 2.54 Å) and 4 La at 3.31 Å", "Ge1 and Ge4": "2 Ni at 2.41 to 2.44 Å, 2 Pd at 2.51 to 2.54 Å, 4 Ge at 3.07 Å and 4 La at 3.19 to 3.35 Å", "Ge2": "1 Ni at 2.36 Å, 2 Ge at 2.56 Å and 6 La (4 at 3.26 and 2 at 3.41 Å)", "Ge3": "1 Pd at 2.47 Å, 2 Ge at 2.56 Å and 6 La (2 at 3.30 and 4 at 3.31 Å)"}, "shortest_distances_of_other_pairs_Å": {"Ni–Pd": 3.88}, "lowest_mixture_of_other_formulas": [{"formula": "LaNiGe2", "space_group": "Cmcm", "share_of_atoms": 0.5, "formation_energy_eV_per_atom": -0.809, "structure_is_from": "the Materials Project"}, {"formula": "LaPdGe2", "space_group": "Cmcm", "share_of_atoms": 0.5, "formation_energy_eV_per_atom": -0.885, "structure_is_by_analogy": true}], "energy_above_that_mixture_meV_per_atom": 2}, "structure": {"cell": {"a": 4.316, "b": 4.369, "c": 17.174}, "sites": [["La", "2a", 0, 0, 0], ["La", "2b", 0.5, 0, 0.2159], ["Ni", "2a", 0, 0, 0.7893], ["Pd", "2b", 0.5, 0, 0.4276], ["Ge", "2a", 0, 0, 0.3525], ["Ge", "2a", 0, 0, 0.6521], ["Ge", "2b", 0.5, 0, 0.5715], ["Ge", "2b", 0.5, 0, 0.8523]], "relaxed_in": "r²SCAN", "before_relaxation": {"source": "a calculated one from the Open Quantum Materials Database", "space_group": "Amm2", "cell": {"a": 4.342, "b": 4.37, "c": 17.183}, "sites": [["La", "2a", 0, 0, 0], ["La", "2b", 0.5, 0, 0.2152], ["Ni", "2a", 0, 0, 0.7886], ["Pd", "2b", 0.5, 0, 0.4271], ["Ge", "2a", 0, 0, 0.3516], ["Ge", "2a", 0, 0, 0.6514], ["Ge", "2b", 0.5, 0, 0.5709], ["Ge", "2b", 0.5, 0, 0.8517]]}}, "notes_on_the_results": {"notes": ["The formation energy is relative to double hcp La, ferromagnetic fcc Ni, fcc Pd (ferromagnetic in r²SCAN, unlike the real metal; the moments lower it by about 10 meV per atom) and diamond Ge.", "The relaxed crystal is itself among the listed phases, one from OQMD.", "No lower state came from starting with parallel or opposed spins."]}, "run_times": {"relaxation_and_ground_state": ["The learned potential PET-OMat, first guess at the structure, which DFT may not use (8 atoms): 10 s on 4 vCPUs (AMD EPYC).", "r²SCAN single point, 8 runs (8 atoms): from 14 s (196 k-points, light settings) to 2.5 min (196 k-points, spin-polarised, light settings) on 4 vCPUs, summing to 8.3 min.", "r²SCAN single point, 4 runs (16 atoms, spin-polarised, light settings): from 28 s (100 k-points) to 69 s (98 k-points) on 16 vCPUs, summing to 2.9 min.", "r²SCAN relaxation (8 atoms, 280 k-points, 5 steps): 54 s on 16 vCPUs (AMD EPYC).", "r²SCAN single point with band energies (8 atoms, 270 k-points, bands at 238 k-points): 18 s on 16 vCPUs (AMD EPYC).", "Together these used 1.7 vCPU-hours."]}}